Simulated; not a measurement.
{"formula": "Sr2HgSb2", "space_group": "Cmc2_1", "property": "orbital make-up of the electronic states", "method": {"name": "r²SCAN+rVV10, with Löwdin's projections of the states", "program": "our DFT code", "known_error": "In our tests on 61 crystals, our DFT code and VASP agreed within 0.05 eV on a centre and 1 point on a share nine times in ten, but another choice of orbitals often changes a share by 10 to 60% of itself, and typically moves a centre by 0.1 eV, or by 0.3 for an early metal's d and 0.7 for a metal's p."}, "notes": ["Our DFT code projects the states on free atoms' orbitals, made orthogonal by Löwdin's method, and our own script averages over energy, so counts and shares are approximate.", "A shell's centre is the mean energy of the middle 80% of its filled states, over all its element's atoms, and its marks are the means around their 10% and 90% points. Its count includes its share of the bonds, so a formally empty shell has one too.", "Energies are from the valence-band top, and states are counted down to −17 eV. A shell may have gaps between its marks, so its centre is a mean and needn't be a level. Weight in a distant band can pull a mark far out, and the centre too.", "The shares of the highest filled and the lowest empty state are means over any states that are degenerate with them. Those within 0.3 eV can differ, since a flatter band nearby can outweigh that state.", "The rest of the states lies in shells that aren't named, such as most elements' outer s, or in no orbital, as between the atoms. Most metals' empty p shells aren't projected on, so their neighbours' counts and shares take in part of that weight.", "The empty d shell of Sr is projected on for the shares, and not for the counts.", "The d shell of Sr is wide enough to take in part of the neighbours' states, so its weight in the filled states can be too high.", "These states are calculated without spin–orbit coupling, which would split Hg 5d and Sb 5p, and could mix or swap the make-up of the band edges.", "The remaining notes are on the crystal's structure and ground state.", "The ground state's two gaps alone don't show whether spin–orbit coupling has inverted the bands.", "With spin–orbit coupling a gap in r²SCAN+rVV10 is usually too narrow, unless the bands are inverted, so it needn't be nearer the real one than the gap without."], "caution": "The crystal's structure or ground state is in some doubt; see the notes after the results.", "structure": {"cell": {"a": 4.752, "b": 17.878, "c": 7.788}, "sites": [["Sr", "4a", 0, 0.0237, 0], ["Sr", "4a", 0, 0.2032, 0.3302], ["Hg", "4a", 0, 0.4076, 0.1634], ["Sb", "4a", 0, 0.1725, 0.7595], ["Sb", "4a", 0, 0.4308, 0.7828]], "relaxed_in": "r²SCAN+rVV10", "starting_structure": "a calculated one, made by putting other elements into a structure from the Materials Project or the Crystallography Open Database and relaxing it with the learned potential PET-OMat"}, "values": {"filled_shells": {"Hg 5d": {"electrons_per_atom": 9.9, "centre_eV": -7.42, "lower_mark_eV": -8.0, "upper_mark_eV": -7.0}, "Sb 5s": {"electrons_per_atom": 1.8, "centre_eV": -8.95, "lower_mark_eV": -9.7, "upper_mark_eV": -5.8}, "Sb 5p": {"electrons_per_atom": 4.7, "centre_eV": -1.77, "lower_mark_eV": -4.1, "upper_mark_eV": -0.8}}, "shares_within_0.3_eV_of_the_valence_band_top_percent": {"Sb 5p": 80, "Sr 4d": 14, "Hg 5d": 3, "the rest": 3}, "shares_within_0.3_eV_of_the_conduction_band_bottom_percent": {"Sb 5p": 29, "Sr 4d": 28, "Sb 5s": 9, "Hg 5d": 1, "the rest": 33}, "shares_of_the_highest_filled_state_percent": {"Sb 5p": 89, "Sr 4d": 6, "Hg 5d": 3, "the rest": 2}, "shares_of_the_lowest_empty_state_percent": {"Sb 5p": 25, "Sr 4d": 23, "Sb 5s": 15, "Hg 5d": 1, "the rest": 36}}, "ground_state": {"method": "r²SCAN+rVV10", "program": "our DFT code", "energy_above_hull_meV_per_atom": 7, "magnetic_order": "none"}, "notes_on_the_results": {"notes": ["The remaining notes are on the crystal's structure and ground state.", "The crystal lies 7 meV per atom above another structure of this formula, one from Alexandria in space group Pbcm.", "In r²SCAN+rVV10, a gap as narrow as this crystal's is often half the real one, or less."]}, "run_times": {"this_property": ["Our DFT code, r²SCAN+rVV10 single point with density of states, 2 runs (10 atoms, 196 k-points, 1,008-point k-mesh for the density of states): 58 s to 1.9 min each on 16 vCPUs.", "Of these, the runs added for the analysis of the shells (methods run: r²SCAN+rVV10) used 15 vCPU-minutes.", "Of these, the runs added for the analysis of the band edges (methods run: r²SCAN+rVV10) used 30 vCPU-minutes.", "A calculation may also rest on runs that weren't added for it."]}}